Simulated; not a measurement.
{"fragment": "TiHI3", "formula": "TiHI3", "face": "γ-TiAl(110)", "about": "Part of a network of reactions for the thermal atomic layer deposition of TiAl on itself. The slab was cut from the crystal at rev-vdW-DF2's lattice (a = 2.808, c = 4.064 Å), and is 8.4 Å thick, with its lowest 57% of atoms held and Al outermost. Its indices are those of the usual four-atom cell, whose a is √2 times that one. In rev-vdW-DF2 it had the lowest surface energy, by only 1 to 3%, of 8 endings of 5 low-index faces that aren't polar, each in its smallest cell, at chemical potentials midway between those of the film's equilibria with its two neighbouring solids. In rev-vdW-DF2's tests of this slab with Cl, CO and an adatom, a finer k-mesh than the energies' moved an energy of adsorption by up to 0.02 eV (1.3%), a wider cell (where the site was the same) by 0.02 eV (1.4%), and more held layers by 0.09 eV (6.0%), where the percentages are of those energies' mean size. The film is taken to be this form of the crystal, though it may grow in another, or be amorphous. The clean slab has no moment in rev-vdW-DF2, but r²SCAN+rVV10 has a magnetic state that is 5 meV an atom lower, which isn't used.", "method": "Plane-wave PAW DFT. rev-vdW-DF2 made the structures and vibrations, from starts that learned potentials proposed, and r²SCAN+rVV10, optB88-vdW and RPBE are single points on those structures. optB88-vdW is close kin to rev-vdW-DF2, so their agreement shows little, and RPBE has no dispersion, so it binds large fragments too weakly. A star marks what is adsorbed. Each fragment is alone in its cell on a clean face, where a film that grows is crowded and rough. Energies are electronic, with no zero-point energy unless they say so. The slab is Al48Ti36, with its lowest 48 atoms held, in a cell of 1.37 nm² by 25 Å, with a dipole correction. Its k-mesh is 2×2 shifted for structures and 3×3 for energies, which are extrapolated from a Gaussian smearing of 0.2 eV. Each energy had a search for lower electronic states. rev-vdW-DF2's also tested for a magnet, and the other methods have spin only where it found one. Free molecules and solids were relaxed in rev-vdW-DF2 too, in cells and meshes of their own, and each method has one cutoff for them and the slab. Atoms count as bonded within 1.22 times the sum of their covalent radii plus 0.1 Å, and hollows of different stacking aren't told apart. Wavenumbers are with the slab held still, so by the reduced mass the stretch of a bond to one of its atoms is too low, by up to about half where that atom is much the lighter.", "search": "The learned potential PET-MAD relaxed 112 starts, which were made by docking it at random sites. It then tried 64 changes to the lowest. Another learned potential relaxed 144 more starts. DFT relaxed 5 of the proposed structures.", "known_errors": ["Against 9 binding energies of H, O and small molecules on Ru, Rh and Ir, derived from measurements, the mean absolute error was 0.33 eV (29% of the mean size) in rev-vdW-DF2, 0.49 (43%) in r²SCAN+rVV10, 0.33 (29%) in optB88-vdW and 0.29 (25%) in RPBE. In rev-vdW-DF2, all of them were too strong. RPBE's error is mostly that of NH₃ and two alkanes, which it binds too weakly or not at all. In rev-vdW-DF2, 7 differences between them of over 0.2 eV (0.61 on average) were 25% off, and 100% had the right sign. So rev-vdW-DF2 missed our pass mark (0.2 eV and 25%, with differences under 50% off and 85% right in sign). Trends between faces are barely tested. No measured case had a halogen, a precursor or a large ligand, or was on Mo or a compound.", "In all 26 whole reactions that were checked against tabulated enthalpies (of metal halides, carbonyls and RuO₄), all four methods put the way from the gaseous precursor to the film too far uphill, by a mean 1.6 to 1.9 eV a molecule (47% to 57% of the mean size). Their spread doesn't show this error, and how it's shared among the steps is unknown.", "A random 75 early fragments were searched again, about three times as hard and from another seed. In rev-vdW-DF2 that found a state over 0.1 eV lower (3% of a mean formation energy) in 6 of them, by at most 0.8 eV. The larger ones among them had had about 50 to 65 starts on PET-MAD, where later ones have 112."], "formation_energy_eV": {"reaction": "Ti(solid) + 3 HI(g) → TiHI3* + H2(g)", "rev-vdW-DF2": -5.96, "r²SCAN+rVV10": -6.37, "optB88-vdW": -6.16, "RPBE": -4.84, "range": "1.53 eV, 26% of their mean size (0.41 eV without RPBE)", "signs": "agree"}, "in_rev-vdW-DF2": {"bonded": "Ti to 4 Al and 1 Ti; H to 1 Al; I to 1 Al (×3)", "bonds_to_the_slab_Å": {"Ti1–Ti(s)": [2.75], "Ti1–Al(s)": [2.79, 2.91, 2.95, 2.98], "H2–Al(s)": [1.73], "I3–Al(s)": [2.77], "I4–Al(s)": [2.88], "I5–Al(s)": [2.72]}, "own_bonds_Å": {"Ti1–H2": 1.83, "Ti1–I3": 2.8, "Ti1–I4": 2.76, "Ti1–I5": 2.9}, "bader_charge_e": -1.39, "bader_charges_e": {"Ti1": 1.11, "H2": -0.68, "I3": -0.6, "I4": -0.57, "I5": -0.65}, "work_function_eV": {"clean": 4.29, "with_it": 4.64}, "d_band_centre_of_the_bonded_atoms_when_clean_eV": 1.13, "largest_move_of_a_slab_atom_Å": 0.15, "poses_and_their_eV_above_it_on_the_structures_mesh": [["Ti to 4 Al and 1 Ti; H to 1 Al; I to 1 Al (×3)", 0.0], ["Ti to 4 Al and 1 Ti; H to 1 Al and 2 Ti; I to 1 Al (×3)", 0.08], ["Ti to 4 Al and 1 Ti; H to 1 Al and 2 Ti; I to 1 Al (×3)", 0.12], ["Ti to 4 Al and 2 Ti; H to 1 Al; I to 2 Al and 1 Ti; I to 1 Al (×2)", 0.2]], "structure_Å": "Ti1 0.00 0.00 1.53; H2 -1.38 1.18 1.73; I3 -1.95 -1.52 2.85; I4 1.36 2.09 2.72; I5 1.92 -1.75 2.82; Ti(s) 0.08 -0.07 -1.22; Al(s) 2.18 1.34 0.06; Al(s) -1.99 1.35 0.12; Al(s) 2.19 -1.45 0.13; Al(s) -2.04 -1.48 0.08"}, "run_times": ["a search for a fragment's poses with the learned potential PET-MAD (89 atoms): 659 s on 16 vCPUs (Intel Xeon).", "relaxations with a learned potential, and not DFT (89 atoms): 21 s on one shared H100.", "rev-vdW-DF2 relaxation of a slab, 6 runs (84 to 89 atoms): 24 to 371 s each on 16 vCPUs (AMD EPYC).", "rev-vdW-DF2 single point on a slab, with a search for lower electronic states, 3 runs (84 to 89 atoms): 22 to 412 s each on 16 vCPUs (AMD EPYC).", "r²SCAN+rVV10 single point on a slab, with a search for lower electronic states, 2 runs (84 to 89 atoms): 85 to 138 s each on 16 vCPUs (AMD EPYC).", "optB88-vdW single point on a slab, with a search for lower electronic states, 2 runs (84 to 89 atoms): 35 to 46 s each on 16 vCPUs (AMD EPYC).", "RPBE single point on a slab, with a search for lower electronic states, 2 runs (84 to 89 atoms): 26 to 40 s each on 16 vCPUs (AMD EPYC).", "rev-vdW-DF2 force constants of an adsorbate by finite differences in the DFT code (89 atoms): 360 s on 16 vCPUs (AMD EPYC)."]}